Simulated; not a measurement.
{"title": "Electromigration barriers: the Al vacancy on Al3Li(110)", "crystal": {"formula": "Al3Li", "structure": "L12", "space group": "Pm-3m (221)", "r²SCAN conventional cell's edges in Å, and its angles": [4.001, 4.001, 4.001, 90.0, 90.0, 90.0]}, "face": "A bare cut whose top atoms have shifted to the lowest form that was found within its own cell, 0.07 J/m² under the relaxed ideal cut in r²SCAN. The learned potentials PET-MAD and PET-OMat proposed such forms, and DFT relaxed their lowest few. Such a form can have a whole layer shifted, or two atoms exchanged. There was no search for a wider reconstruction or for segregation. It has Al and Li outermost. The face was chosen before that search, among relaxed ideal cuts. Of this plane's 2 cuts this was the lowest in r²SCAN, at the exact composition. Those cuts are all between whole layers. A face with only part of its top layer wasn't among them, and can be lower.", "method": "Plane-wave PAW DFT, in a periodic slab of 84 atoms, 8.7 Å thick, with its lowest layers held, about 15 Å of vacuum and a dipole correction, at the perfect crystal's lattice at 0 K, with no spin–orbit coupling or zero-point energy. The learned potential PET-MAD proposed the starting structures, and gives none of the values. Structures and vibrations are r²SCAN's, without spin, with 0.25 eV of Gaussian smearing and k-points about 0.26 Å⁻¹ apart. Energies are single points on an interpolated mesh that is twice as fine, extrapolated from 0.15 eV of smearing to none, each with a search for lower electronic and magnetic states at 0.28 Å⁻¹. PBEsol and RPBE take those structures, scaled to their own volumes of the crystal. The smooth cutoff's middle is 360 eV in r²SCAN and 360 eV in the others. The vibrations of form 2 were run separately, in 2 minutes on an H100, and aren't among its listed runs.", "lab_check": "This method missed its lab check. The main method differed from 11 measured barriers of a metal's own adatom, on faces of Al, Cu, Ir, Rh and W, by 22% on average (9 too high), and gave no value for 1 more. Our limit for passing is 20%. Vacancies, formation energies and compounds' faces are unchecked.", "our_tests": "In r²SCAN, on pure metals, larger slabs moved 47 defects' easiest barriers on average by 5% of their mean size (0.29 eV at most, and 8 by over 10%), their formation energies by 10% (0.22 eV, and 22), and 39 activation energies by 4% (0.28 eV, and 7). Denser k-points moved barriers and activation energies by under 1% on average, and δD's prefactor by up to twofold. Compounds' faces weren't tested so. A search can miss a lower form or route. ", "about": "As this defect travels it carries 1 Al atom the other way. A migration barrier is the highest saddle of the lowest route found on which the defect advances without end, over the lowest form that has the same atoms, which needn't lie on that route. How much it carries depends on its number too, so the activation energy adds its formation energy, with atoms taken from or given to the bulk. That is an effective energy at 300 °C, with the chemical potentials that the bulk's single defects set at the exact composition. δD is its number per area in equilibrium, with its vibrations' entropy, times its diffusion coefficient and an atom's volume, on a terrace with no steps or thermal expansion. Neither δD nor the activation energy is given where it forms for under 0.15 eV in this slab, since a face with so cheap a defect wouldn't stay in this form. Rates are from classical harmonic transition-state theory, with the forms in equilibrium with each other, and are poor for barriers under about 0.15 eV. All methods use r²SCAN's vibrations of all the free atoms, in which any mode under 1.0 THz counts as that, but for a saddle's unstable one. Diffusion is that of a walk on the listed hops. A hop with no prefactor of its own takes that of r²SCAN's limiting one, and a form with no vibrations of its own takes the entropy of r²SCAN's lowest. The walk's count of parallel paths can be threefold off. The temperatures stand for a working chip, an accelerated test and the hottest step in making its wiring, at zero pressure. The current's force isn't calculated here. Lengths are in Å, volumes in Å³, charges in e and moments in μB. Bader charges are rough, and are left out where the program found their basins unstable.", "search": {"about": "The potential tried hops of near atoms of either element into an empty site, and of two in a chain where one alone fell back. The defect had to stay within about 5 Å across, with at most three further misplaced atoms or empty sites, and no deeper than 1.6 Å. That width left out its displaced neighbours. A second search, from another seed, went on from the first. It sought no saddle over 7 eV. r²SCAN screened the likely hops by single points, and refined the lowest routes by climbing-image elastic bands.", "on the potential": {"forms": 3, "elastic bands": 5}, "in r²SCAN": {"single points": 4, "relaxations": 2, "elastic bands": 1}}, "effective formation energy of its lowest form, eV": {"r²SCAN": 0.1, "PBEsol": 0.09}, "supercell": [[12.0029, 0.0, 0.0], [0.0, 11.3165, 0.0], [0.0, 0.0, 23.0]], "top layers of the clean face, in r²SCAN": {"Li": {"mean Bader charge": 0.87}, "Al": {"mean Bader charge": -0.4}}, "forms, with energies over each method's lowest": [{"form": 1, "energy, eV": {"r²SCAN": 0.0, "PBEsol": 0.0, "RPBE": 0.0}, "in r²SCAN": {"parts": [{"part": "Al vacancy", "site's depth under the top": 0.4, "neighbours": {"Al": "1 at 2.48, 4 at 2.85", "Li": "2 at 2.84"}, "neighbours in the perfect cell": {"Al": "5 at 2.76", "Li": "2 at 2.85"}, "neighbours' mean Bader charges": {"Al": -0.44, "Li": 0.87}}], "structure": {"elements, in order": "Li12Al24Li12Al35", "positions": [[0.0, 2.8291, 6.5], [0.0, 0.0, 9.3291], [0.0, 8.4873, 6.5], [0.0, 5.6582, 9.3291], [4.001, 2.8291, 6.5], [4.001, 0.0, 9.3291], [4.001, 8.4873, 6.5], [4.001, 5.6582, 9.3291], [8.0019, 2.8291, 6.5], [8.0019, 0.0, 9.3291], [8.0019, 8.4873, 6.5], [8.0019, 5.6582, 9.3291], [0.0, 0.0, 6.5], [2.0005, 4.2437, 7.9146], [2.0005, 1.4146, 7.9146], [0.0, 2.8291, 9.3291], [0.0, 5.6582, 6.5], [2.0005, 9.9019, 7.9146], [2.0005, 7.0728, 7.9146], [0.0, 8.4873, 9.3291], [4.001, 0.0, 6.5], [6.0015, 4.2437, 7.9146], [6.0015, 1.4146, 7.9146], [4.001, 2.8291, 9.3291], [4.001, 5.6582, 6.5], [6.0015, 9.9019, 7.9146], [6.0015, 7.0728, 7.9146], [4.001, 8.4873, 9.3291], [8.0019, 0.0, 6.5], [10.0024, 4.2437, 7.9146], [10.0024, 1.4146, 7.9146], [8.0019, 2.8291, 9.3291], [8.0019, 5.6582, 6.5], [10.0024, 9.9019, 7.9146], [10.0024, 7.0728, 7.9146], [8.0019, 8.4873, 9.3291], [0.0, 2.7933, 12.1387], [0.0, 2.8329, 15.0783], [-0.0001, 8.5227, 12.1392], [-0.0003, 8.4819, 15.0788], [4.0223, 2.8292, 12.1039], [4.0018, 2.8245, 15.221], [4.0219, 8.4874, 12.1043], [4.0008, 8.4908, 15.2204], [7.9807, 2.8291, 12.1038], [8.0021, 2.8247, 15.2206], [7.9813, 8.4871, 12.1039], [8.0026, 8.4912, 15.2208], [1.9972, 1.4172, 10.7413], [1.9946, 4.2193, 10.7369], [0.0002, 0.0, 12.4011], [2.0201, 4.2353, 13.5729], [2.07, 1.4181, 13.521], [1.9946, 7.097, 10.737], [1.9971, 9.8992, 10.7416], [0.0, 5.6578, 12.0992], [2.0692, 9.898, 13.5215], [0.0006, 5.6576, 14.8316], [2.02, 7.0802, 13.5731], [6.0016, 1.4158, 10.7393], [6.0016, 4.2274, 10.7257], [4.0233, -0.0001, 12.1019], [6.0019, 4.231, 13.5802], [3.9851, -0.0008, 14.8779], [6.0017, 1.4156, 13.5983], [6.0014, 7.089, 10.7259], [6.0015, 9.9004, 10.7395], [4.004, 5.6581, 12.1069], [6.002, 9.9, 13.5984], [4.0127, 5.6578, 14.8598], [6.0019, 7.0848, 13.5802], [10.0057, 1.4174, 10.7415], [10.0084, 4.2193, 10.7368], [7.98, -0.0002, 12.1019], [9.9831, 4.2354, 13.5728], [8.0193, -0.0004, 14.8781], [9.9335, 1.4183, 13.5212], [10.0086, 7.0968, 10.7369], [10.006, 9.8988, 10.7417], [7.9991, 5.658, 12.107], [9.9338, 9.8977, 13.5216], [7.9905, 5.658, 14.8601], [9.9833, 7.0799, 13.573]]}}}, {"form": 2, "energy, eV": {"r²SCAN": 0.18, "PBEsol": 0.16, "RPBE": 0.16}, "in r²SCAN": {"parts": [{"part": "Li vacancy", "site's depth under the top": 0.0}, {"part": "Li on Al's site", "site's depth under the top": 0.4}], "the parts' distances from each other, from an antisite's lattice site": [2.85], "its vibrations' entropy over form 1's, in k": 0.7, "its share of these defects at 300 °C": 0.1}}], "hops, with energies likewise": [{"hop": 1, "from form": 1, "to form": 1, "moves": ["Al goes 3.97 Å, from Al's site to Al's site"], "saddle, eV": {"r²SCAN": 0.85, "PBEsol": 0.87, "RPBE": 0.79}, "r²SCAN Vineyard prefactor from form 1, THz": 29.0}], "directions": {"along [001]": {"the hops in one period of r²SCAN's route, each in some orientation and sense": [1], "limiting hop": {"r²SCAN": 1, "PBEsol": 1, "RPBE": 1}, "migration barrier, eV": {"r²SCAN": 0.85, "PBEsol": 0.87, "RPBE": 0.79, "spread": "0.08 eV, or 10% of their mean size"}, "rates": {"r²SCAN unstable mode, i THz": 2.2, "r²SCAN Vineyard prefactor from form 1, in the fixed cell, THz": 29.0, "log10 of the passages over one such saddle each way, per second, over the number of defects in the lowest form": {"100 °C": {"r²SCAN": 1.9, "PBEsol": 1.7, "RPBE": 2.8, "spread": 1.1}, "300 °C": {"r²SCAN": 6.0, "PBEsol": 5.8, "RPBE": 6.5, "spread": 0.7}, "400 °C": {"r²SCAN": 7.1, "PBEsol": 6.9, "RPBE": 7.6, "spread": 0.7}}}, "log10 of the defect's own diffusion coefficient at 300 °C, in cm²/s": {"r²SCAN": -8.9, "PBEsol": -9.0, "RPBE": -8.3}, "limiting saddle, in r²SCAN": {"moving atoms": [{"element": "Al", "off the straight line": 0.71, "neighbours": {"Al": "2 at 2.60", "Li": "4 at 3.34"}, "Bader charge": -0.29}], "structure": {"elements, in order": "Li12Al24Li12Al35", "positions": [[0.0, 2.8291, 6.5], [0.0, 0.0, 9.3291], [0.0, 8.4873, 6.5], [0.0, 5.6582, 9.3291], [4.001, 2.8291, 6.5], [4.001, 0.0, 9.3291], [4.001, 8.4873, 6.5], [4.001, 5.6582, 9.3291], [8.0019, 2.8291, 6.5], [8.0019, 0.0, 9.3291], [8.0019, 8.4873, 6.5], [8.0019, 5.6582, 9.3291], [0.0, 0.0, 6.5], [2.0005, 4.2437, 7.9146], [2.0005, 1.4146, 7.9146], [0.0, 2.8291, 9.3291], [0.0, 5.6582, 6.5], [2.0005, 9.9019, 7.9146], [2.0005, 7.0728, 7.9146], [0.0, 8.4873, 9.3291], [4.001, 0.0, 6.5], [6.0015, 4.2437, 7.9146], [6.0015, 1.4146, 7.9146], [4.001, 2.8291, 9.3291], [4.001, 5.6582, 6.5], [6.0015, 9.9019, 7.9146], [6.0015, 7.0728, 7.9146], [4.001, 8.4873, 9.3291], [8.0019, 0.0, 6.5], [10.0024, 4.2437, 7.9146], [10.0024, 1.4146, 7.9146], [8.0019, 2.8291, 9.3291], [8.0019, 5.6582, 6.5], [10.0024, 9.9019, 7.9146], [10.0024, 7.0728, 7.9146], [8.0019, 8.4873, 9.3291], [-0.0227, 2.8033, 12.1216], [0.1372, 2.7365, 15.1817], [-0.0227, 8.5131, 12.1216], [0.1372, 8.5797, 15.1818], [4.0237, 2.8032, 12.1217], [3.8638, 2.7364, 15.1817], [4.0233, 8.5129, 12.1214], [3.8639, 8.5798, 15.1817], [8.0018, 2.8321, 12.0952], [8.0019, 2.8172, 15.2201], [8.002, 8.4842, 12.0951], [8.0019, 8.499, 15.2203], [2.0005, 1.4025, 10.7409], [2.0005, 4.2157, 10.7175], [-0.0285, 0.0, 12.3532], [2.0005, 4.2545, 13.5218], [2.0005, 1.4863, 13.4542], [2.0004, 7.1007, 10.7175], [2.0004, 9.9139, 10.7409], [-0.0049, 5.6582, 12.0934], [2.0004, 9.8299, 13.4542], [0.0058, 5.6581, 14.8395], [2.0005, 7.0617, 13.5218], [5.9961, 1.4071, 10.7388], [6.0019, 4.2207, 10.7334], [4.0294, -0.0002, 12.3532], [5.9968, 4.2217, 13.5955], [2.0004, -0.0001, 15.5845], [6.066, 1.4083, 13.5441], [6.0019, 7.0957, 10.7334], [5.9961, 9.9092, 10.7388], [4.0059, 5.6582, 12.0934], [6.066, 9.9078, 13.544], [3.9951, 5.6581, 14.8395], [5.9967, 7.0946, 13.5954], [10.0077, 1.4071, 10.7388], [10.002, 4.2207, 10.7334], [8.0019, -0.0001, 12.0911], [10.007, 4.2217, 13.5954], [8.0019, -0.0002, 14.8952], [9.9378, 1.4083, 13.544], [10.002, 7.0957, 10.7334], [10.0077, 9.9093, 10.7388], [8.0019, 5.6582, 12.1113], [9.9379, 9.908, 13.5441], [8.002, 5.6582, 14.8416], [10.0072, 7.0946, 13.5953]]}}}, "across [001]": "The search found no route that advances without end."}, "for reference, copper's vacancy on (111), calculated alike": {"migration barrier, eV": {"r²SCAN": 0.74, "PBEsol": 0.75, "RPBE": 0.63}, "activation energy, with its formation, eV": {"r²SCAN": 1.61, "PBEsol": 1.68, "RPBE": 1.35}}, "doubts": ["Some of these results are doubtful; see the notes after them."], "notes_on_the_results": {"doubts": ["In r²SCAN the Al vacancy on (110) forms for under 0.15 eV, so in equilibrium this face wouldn't stay in this form.", "In r²SCAN the Li adatom on (110) forms for under 0.15 eV, so in equilibrium this face wouldn't stay in this form."]}, "run_times": ["r²SCAN relaxation of the crystal, and its stresses in each functional, in the DFT code (4 atoms): 23 s on 16 vCPUs (AMD EPYC).", "r²SCAN relaxation of the clean face in the DFT code (14 atoms): 7 s on 16 vCPUs (AMD EPYC).", "r²SCAN relaxation, 3 runs (83 to 84 atoms): 7 to 12 s each on one H100.", "r²SCAN single point, with a search for lower electronic states, in the DFT code, 4 runs (83 to 84 atoms): 13 to 21 s each on one H100.", "PBEsol single point, with a search for lower electronic states, in the DFT code, 4 runs (83 to 84 atoms): 11 to 17 s each on one H100.", "RPBE single point, with a search for lower electronic states, in the DFT code, 4 runs (83 to 84 atoms): 15 to 17 s each on one H100.", "r²SCAN vibrations in the DFT code (84 atoms): 19 s on one H100.", "search for forms and paths on a learned potential, 2 runs (83 atoms): 91 to 145 s each on 16 vCPUs (AMD EPYC).", "r²SCAN single points on proposed structures in the DFT code (83 atoms): 13 s on one H100.", "r²SCAN climbing-image elastic band in the DFT code (83 atoms): 16 s on one H100.", "r²SCAN vibrations, for some of the atoms, in the DFT code, 4 runs (83 atoms): 28 to 43 s each on one H100."]}